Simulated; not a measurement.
{"material": "amorphous Al₀.₉Ti₀.₁O₀.₉₄N₀.₄ on GaSb", "family": "amorphous insulators on silicon, germanium and other cubic channels", "design": {"channel": "GaSb", "host": "Al", "guest": "Ti", "share": 0.1, "nitrogen": 0.3}, "what": "one cell of amorphous Al₀.₉Ti₀.₁O₀.₉₄N₀.₄", "formula": "Al47Ti5N21O49", "method": "Quenched from the melt with the learned potential PET-MAD, which also gave the vibrations, and relaxed with its cell in r²SCAN (our DFT code). The gap with vibrations is from one snapshot, so its difference from the gap at rest is noisy. A gap is at Γ. It passes over one filled level for every 20 anions, and up to as many empty ones that are spread over fewer than ten atoms. The number of empty levels that are passed over is 4 in r²SCAN, 4 in HSE06, and in dielectric-dependent PBE0 3 at rest and 3 in the snapshot. So those four gaps may not all end on the same level. With 3 empty levels passed over in each, and the same filled ones, the gaps would be 3.42, 4.53, 5.54 and 5.38 eV. Our DFT code is version 0.2.0, and VASP is version 6.6.1, in our patched build r10. PET-MAD gives forces in two ways, as the gradient of its energy and by a quicker direct prediction, which needn't agree with it. This cell was quenched with the gradient, and the glasses in the method's own check against measurements with the direct forces. The optical permittivity is from r²SCAN in VASP.", "check_against_measurements": {"summary": "This method failed its check, against internal photoemission from one group on 12 channels and photoemission from seven groups on silicon. Between channels, a change in the insulator's conduction edge over the channel's valence edge was 0.68 eV off (root mean square), where 0.5 was allowed and predicting no change gives 0.70. A change of insulator was 0.69 eV off for electrons, against 0.64, and 0.87 for holes, against 0.92. Without silica, both were about twice as far off as predicting no change. Against internal photoemission, the conduction edges of insulators other than silica lay 0.5 eV too low on silicon, on average, and 0.5 eV too high on germanium. Barriers for holes were 0.7 eV too high on average, and Al₂O₃'s and HfO₂'s on silicon 0.9 to 2.3 eV too high. Nine of the alloy channels weren't compared, SiGe among them. The channel's gap, which the barrier for electrons subtracts, is unchecked, as are the density, the permittivity and the bonds.", "properties": {}}, "caveats": ["By our own rule, a cell is partly crystallised if its cations' strongest Bragg peak is over half a perfect crystal's. Glassy ones have 0.15 to 0.4 of it, and some lie between.", "The hybrid's gaps of these glasses can miss those of real films by about 2 eV either way. Silica's is 9.9 eV against a measured 8.9 (Afanas'ev and Stesmans, 2000)."], "quench_ps": 13.8, "partly_crystallised": false, "density_g_cm3": 3.2, "optical_permittivity_zz": 3.595, "gap_ev": {"r2scan": 3.435, "hse06": 4.568, "dielectric_dependent_pbe0": 5.54, "dielectric_dependent_pbe0_with_vibrations": 5.376}, "cations": {"Al": {"anions_around": 4.426, "median_bond_angstrom": 1.839}, "Ti": {"anions_around": 5.4, "median_bond_angstrom": 1.991}}, "largest_force_left_ev_angstrom": 0.051, "structure_from_learned_potential": {"lattice_angstrom": [[11.016, 0.0, 0.0], [0.0, 11.016, 0.0], [0.0, 0.0, 11.016]], "sites_fractional": [["Ti", 0.5907, 0.1615, 0.5641], ["O", 0.4406, 0.5872, 0.2642], ["N", 0.8522, 0.2325, 0.815], ["O", 0.828, 0.7122, 0.4271], ["N", 0.7518, 0.1289, 0.5804], ["O", 0.4726, 0.3672, 0.049], ["O", 0.2108, 0.1187, 0.2719], ["Al", 0.9331, 0.2213, 0.2235], ["N", 0.9479, 0.8537, 0.0412], ["Ti", 0.3277, 0.9775, 0.9224], ["O", 0.8061, 0.0816, 0.2307], ["N", 0.3093, 0.7769, 0.1929], ["N", 0.3562, 0.5944, 0.7664], ["N", 0.3492, 0.0524, 0.0787], ["Al", 0.4279, 0.4836, 0.9457], ["O", 0.7226, 0.995, 0.7897], ["Al", 0.522, 0.7882, 0.8996], ["Al", 0.2894, 0.0464, 0.3903], ["Ti", 0.3523, 0.996, 0.6219], ["Al", 0.0428, 0.4889, 0.2766], ["O", 0.6207, 0.3898, 0.237], ["Al", 0.2491, 0.4816, 0.7073], ["Al", 0.1813, 0.821, 0.5574], ["Al", 0.0054, 0.5183, 0.5982], ["Al", 0.9181, 0.7233, 0.1399], ["Al", 0.6876, 0.6209, 0.9967], ["Al", 0.2519, 0.2679, 0.5197], ["O", 0.9949, 0.3664, 0.6432], ["N", 0.5575, 0.7639, 0.4242], ["Al", 0.6411, 0.9, 0.6803], ["Al", 0.9087, 0.7679, 0.6758], ["Al", 0.8729, 0.8553, 0.3671], ["O", 0.7094, 0.404, 0.6712], ["O", 0.249, 0.3816, 0.4104], ["Al", 0.9926, 0.3185, 0.448], ["Al", 0.0492, 0.8591, 0.9159], ["Al", 0.6652, 0.8082, 0.1425], ["N", 0.1512, 0.9921, 0.9358], ["O", 0.9605, 0.4334, 0.929], ["O", 0.942, 0.9933, 0.4335], ["Al", 0.9877, 0.3279, 0.7995], ["N", 0.9669, 0.4886, 0.4387], ["Al", 0.3097, 0.6048, 0.1653], ["N", 0.0122, 0.064, 0.6956], ["Al", 0.2664, 0.6627, 0.8996], ["O", 0.8094, 0.0375, 0.0018], ["Al", 0.2202, 0.2887, 0.2657], ["N", 0.2042, 0.9809, 0.5198], ["O", 0.3488, 0.3561, 0.8657], ["N", 0.6509, 0.2302, 0.9377], ["Al", 0.5938, 0.5437, 0.2683], ["Al", 0.627, 0.3302, 0.0763], ["O", 0.1037, 0.2074, 0.4969], ["Al", 0.4068, 0.2242, 0.1086], ["Al", 0.3981, 0.9237, 0.1858], ["N", 0.3056, 0.0887, 0.7658], ["O", 0.2999, 0.3379, 0.651], ["O", 0.016, 0.1004, 0.1396], ["O", 0.3871, 0.2747, 0.2622], ["Al", 0.8453, 0.5669, 0.3609], ["O", 0.1106, 0.7096, 0.8913], ["O", 0.8493, 0.2919, 0.0987], ["Al", 0.3832, 0.2437, 0.7557], ["Al", 0.131, 0.0999, 0.8045], ["O", 0.5037, 0.9714, 0.8903], ["O", 0.5538, 0.33, 0.4791], ["O", 0.8058, 0.8367, 0.2116], ["O", 0.1167, 0.251, 0.8653], ["Al", 0.8536, 0.1016, 0.7117], ["Al", 0.8103, 0.1951, 0.9706], ["Ti", 0.4394, 0.6758, 0.6484], ["O", 0.9385, 0.61, 0.7168], ["O", 0.689, 0.5369, 0.4087], ["O", 0.1384, 0.4806, 0.8233], ["O", 0.723, 0.9439, 0.3986], ["Al", 0.6842, 0.6981, 0.5075], ["O", 0.3792, 0.6062, 0.497], ["O", 0.7552, 0.7982, 0.6252], ["Al", 0.6449, 0.0681, 0.2248], ["O", 0.3596, 0.15, 0.501], ["Al", 0.5367, 0.2787, 0.3238], ["O", 0.5698, 0.9313, 0.1745], ["O", 0.2259, 0.7471, 0.4263], ["Al", 0.2052, 0.3745, 0.9465], ["O", 0.8739, 0.2314, 0.3818], ["O", 0.5922, 0.5997, 0.6046], ["O", 0.5682, 0.1863, 0.1528], ["Al", 0.8661, 0.4626, 0.0589], ["N", 0.5323, 0.9874, 0.5846], ["Al", 0.6295, 0.453, 0.5484], ["O", 0.8677, 0.628, 0.9835], ["N", 0.0569, 0.3262, 0.2668], ["Al", 0.1618, 0.7472, 0.2805], ["N", 0.6758, 0.7952, 0.975], ["Al", 0.8037, 0.0887, 0.4222], ["O", 0.2338, 0.2655, 0.082], ["O", 0.533, 0.611, 0.9389], ["N", 0.4066, 0.9375, 0.3518], ["O", 0.3554, 0.801, 0.9266], ["N", 0.9067, 0.5578, 0.2013], ["O", 0.7096, 0.4612, 0.0166], ["O", 0.1652, 0.5452, 0.5836], ["O", 0.3228, 0.8216, 0.6432], ["Al", 0.6946, 0.2969, 0.7814], ["Al", 0.8068, 0.8904, 0.9243], ["Al", 0.5961, 0.0951, 0.8551], ["Al", 0.1766, 0.0983, 0.1025], ["O", 0.6563, 0.6493, 0.1651], ["Al", 0.5598, 0.9325, 0.4258], ["O", 0.0326, 0.792, 0.5863], ["N", 0.5447, 0.2046, 0.7287], ["Al", 0.2397, 0.5443, 0.437], ["O", 0.5429, 0.7863, 0.7409], ["O", 0.9183, 0.8489, 0.8119], ["Ti", 0.4042, 0.7366, 0.3686], ["Al", 0.0556, 0.0529, 0.5381], ["Al", 0.9012, 0.9862, 0.1273], ["O", 0.0101, 0.7908, 0.276], ["N", 0.2837, 0.5384, 0.015], ["Al", 0.9966, 0.5845, 0.8703], ["N", 0.1826, 0.5763, 0.275], ["O", 0.6019, 0.1309, 0.3706]]}, "structure_after_r2scan": {"lattice_angstrom": [[10.956, -0.115, -0.124], [-0.115, 10.843, 0.004], [-0.124, 0.004, 11.296]], "sites_fractional": [["Ti", 0.5913, 0.1682, 0.5688], ["O", 0.4418, 0.5875, 0.2649], ["N", 0.847, 0.2355, 0.8183], ["O", 0.8301, 0.7166, 0.4228], ["N", 0.7529, 0.1309, 0.5828], ["O", 0.476, 0.3628, 0.0589], ["O", 0.2105, 0.1168, 0.2729], ["Al", 0.9287, 0.2141, 0.2162], ["N", 0.9481, 0.8503, 0.0392], ["Ti", 0.3267, 0.97, 0.9268], ["O", 0.8095, 0.0819, 0.2126], ["N", 0.3074, 0.7775, 0.1937], ["N", 0.3556, 0.5977, 0.758], ["N", 0.3482, 0.0501, 0.0805], ["Al", 0.4331, 0.4764, 0.9569], ["O", 0.7192, 0.9947, 0.7877], ["Al", 0.5188, 0.7832, 0.8966], ["Al", 0.2869, 0.0461, 0.3922], ["Ti", 0.3527, 1.0, 0.6231], ["Al", 0.041, 0.4888, 0.2733], ["O", 0.6274, 0.3888, 0.24], ["Al", 0.2425, 0.4821, 0.7037], ["Al", 0.1819, 0.8181, 0.5541], ["Al", 0.003, 0.5162, 0.5977], ["Al", 0.9189, 0.7267, 0.1431], ["Al", 0.6869, 0.6192, 0.9965], ["Al", 0.2511, 0.2707, 0.5219], ["O", 0.0061, 0.3748, 0.6646], ["N", 0.5595, 0.7713, 0.4224], ["Al", 0.641, 0.8995, 0.6774], ["Al", 0.9093, 0.7712, 0.6758], ["Al", 0.8738, 0.8604, 0.3597], ["O", 0.7025, 0.4032, 0.6738], ["O", 0.2482, 0.382, 0.4111], ["Al", 0.9977, 0.3141, 0.4245], ["Al", 0.0482, 0.8584, 0.9183], ["Al", 0.6627, 0.808, 0.1381], ["N", 0.1515, 0.9949, 0.9373], ["O", 0.9687, 0.4351, 0.9336], ["O", 0.9406, 0.9935, 0.4404], ["Al", 0.9871, 0.3272, 0.8081], ["N", 0.9661, 0.4835, 0.4377], ["Al", 0.3094, 0.6051, 0.1652], ["N", 0.0105, 0.0668, 0.6982], ["Al", 0.2584, 0.6469, 0.8927], ["O", 0.8163, 0.0354, 0.991], ["Al", 0.222, 0.2878, 0.2661], ["N", 0.2032, 0.9819, 0.5207], ["O", 0.3549, 0.3533, 0.8709], ["N", 0.6461, 0.2278, 0.9398], ["Al", 0.5945, 0.5431, 0.2665], ["Al", 0.6313, 0.3237, 0.0815], ["O", 0.0992, 0.2107, 0.4991], ["Al", 0.4082, 0.2207, 0.1153], ["Al", 0.3974, 0.9252, 0.1889], ["N", 0.3029, 0.0856, 0.7664], ["O", 0.2976, 0.3374, 0.6552], ["O", 0.0191, 0.1001, 0.1348], ["O", 0.3889, 0.2743, 0.2649], ["Al", 0.8461, 0.5675, 0.3602], ["O", 0.1071, 0.7094, 0.8945], ["O", 0.8489, 0.293, 0.0949], ["Al", 0.3828, 0.2439, 0.7596], ["Al", 0.1323, 0.1009, 0.8064], ["O", 0.4987, 0.9685, 0.8903], ["O", 0.5569, 0.3304, 0.4771], ["O", 0.8062, 0.8377, 0.2073], ["O", 0.1193, 0.2533, 0.8694], ["Al", 0.8516, 0.104, 0.716], ["Al", 0.807, 0.1944, 0.9693], ["Ti", 0.4395, 0.6775, 0.6464], ["O", 0.936, 0.6108, 0.7145], ["O", 0.6886, 0.5399, 0.4083], ["O", 0.152, 0.4949, 0.8306], ["O", 0.7224, 0.9531, 0.3832], ["Al", 0.686, 0.7015, 0.5021], ["O", 0.3811, 0.609, 0.4931], ["O", 0.757, 0.8044, 0.6184], ["Al", 0.6513, 0.0621, 0.2345], ["O", 0.3585, 0.1521, 0.5047], ["Al", 0.5407, 0.2767, 0.3239], ["O", 0.5676, 0.9275, 0.1775], ["O", 0.2222, 0.7446, 0.4247], ["Al", 0.2103, 0.3757, 0.9495], ["O", 0.87, 0.227, 0.3728], ["O", 0.5957, 0.604, 0.5996], ["O", 0.5716, 0.1821, 0.1617], ["Al", 0.8672, 0.4643, 0.0561], ["N", 0.5319, 0.9889, 0.5828], ["Al", 0.6305, 0.4561, 0.5489], ["O", 0.8626, 0.6239, 0.979], ["N", 0.0556, 0.3234, 0.2645], ["Al", 0.1632, 0.7479, 0.2789], ["N", 0.6728, 0.7953, 0.9756], ["Al", 0.8061, 0.0903, 0.4351], ["O", 0.2352, 0.2657, 0.0857], ["O", 0.5334, 0.6054, 0.9347], ["N", 0.4034, 0.9401, 0.3511], ["O", 0.352, 0.7931, 0.9245], ["N", 0.9051, 0.5595, 0.2014], ["O", 0.7081, 0.458, 0.0189], ["O", 0.1639, 0.5478, 0.5798], ["O", 0.3245, 0.8233, 0.639], ["Al", 0.6896, 0.301, 0.7879], ["Al", 0.8059, 0.8863, 0.9217], ["Al", 0.5939, 0.092, 0.8542], ["Al", 0.1777, 0.0977, 0.0999], ["O", 0.6534, 0.6474, 0.1613], ["Al", 0.5575, 0.9432, 0.4244], ["O", 0.0346, 0.7932, 0.5911], ["N", 0.5437, 0.2027, 0.7293], ["Al", 0.2365, 0.5481, 0.4363], ["O", 0.5454, 0.7857, 0.7424], ["O", 0.9156, 0.8457, 0.8136], ["Ti", 0.4066, 0.7365, 0.3687], ["Al", 0.0557, 0.0529, 0.5458], ["Al", 0.9016, 0.9852, 0.1189], ["O", 0.0124, 0.7972, 0.275], ["N", 0.2885, 0.5341, 0.0179], ["Al", 0.9905, 0.5875, 0.8682], ["N", 0.1829, 0.575, 0.2729], ["O", 0.5982, 0.128, 0.375]]}, "run_times": ["r²SCAN and HSE06 on the channel's crystal in our DFT code (8 atoms): 64 s on 16 vCPUs (AMD EPYC).", "melt and quench of the insulator on the channel with PET-MAD, 10 runs (291 atoms): 600 to 1,730 s each on 16 vCPUs (AMD EPYC, Intel Xeon).", "r²SCAN relaxation of the stack in our DFT code, 10 runs (291 atoms): 300 to 833 s each on 16 vCPUs (AMD EPYC, Intel Xeon).", "melt, quench and vibrations of the glass with PET-MAD, on its energy's gradient, 6 runs (122 atoms): 3,629 to 4,636 s each on 4 vCPUs (AMD EPYC).", "r²SCAN relaxation of the glass in our DFT code, 6 runs (122 atoms): 87 to 305 s each on 16 vCPUs (AMD EPYC, Intel Xeon).", "levels of the glass in our DFT code, once with HSE06 and twice with dielectric-dependent PBE0, 6 runs (122 atoms): 196 to 370 s each on 16 vCPUs (AMD EPYC, Intel Xeon)."]}